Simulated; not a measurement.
{"formula": "GdCo2In", "space_group": "Pmma", "property": "Mössbauer parameters", "of": {"nucleus": "155Gd"}, "method": {"name": "r²SCAN", "program": "dft", "known_error": "In our tests its isomer shifts missed 17 measured ones by 0.02 mm/s on average, of a range of 0.7."}, "notes": ["The parameters are for atoms at rest. Velocities are for the γ ray of 86.5 keV. The coupling is eQVzz, for the ground level's tabulated quadrupole moment Q of +1270 mb (Stone, IAEA, INDC(NDS)-0833, 2021).", "The isomer shift is against a source in SmPd₃, from the density at the nucleus by a straight line that is fitted to the measured shifts of 17 sites. Thirteen of those sites are in closely related silicides, and none is in an oxide. In our tests on three metals, Vzz was 0.4 to 1.6 times the measured one.", "Spin–orbit coupling is left out, which can move the gradients at and beside Gd and In. In our tests it moved some heavy elements' by next to nothing, and Bi's in Bi₂Se₃ by over half.", "The gradients are those of the magnetic state, whose order, uneven filling of the orbitals or slight distortion can give a site a gradient or an asymmetry that the structure's symmetry forbids.", "The remaining notes are on the crystal's structure and ground state.", "r²SCAN puts the magnetic metals Cr, Fe and Co too low in energy beside many of their compounds, so one that has been made can seem unstable, most of all where that element is among its competing phases.", "r²SCAN can give a metal moments that are too large, or that the real one lacks, and can choose the wrong order."], "values": {"sites": {"Gd": {"isomer_shift_mm_per_s": 0.32, "quadrupole_coupling_mm_per_s": 3.83, "Vzz_1e21_V_per_m2": 8.71, "asymmetry": 0.74, "Vzz_axis": "along b"}}}, "structure": {"cell": {"a": 5.023, "b": 4, "c": 7.334}, "sites": [["Gd", "2e", 0.25, 0, 0.2902], ["Co", "2b", 0, 0.5, 0], ["Co", "2e", 0.25, 0, 0.9185], ["In", "2f", 0.25, 0.5, 0.6503]], "relaxed_in": "r²SCAN", "starting_structure": "a calculated one from the Open Quantum Materials Database"}, "ground_state": {"method": "r²SCAN", "program": "dft", "energy_above_hull_meV_per_atom": 38, "magnetic_order": "antiferromagnetic"}, "notes_on_the_results": {"notes": ["No hyperfine field is given, since in our tests at Eu and Gd its contact part was 3 to 8 times the whole measured field."]}, "run_times": {"this_property": ["r²SCAN single point with electric field gradients, 2 runs (16 atoms, spin-polarised): 46 s (324 k-points) and 62 s (594 k-points) on 16 vCPUs (AMD EPYC)."]}}